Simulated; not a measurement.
{"formula": "KAg2OsCl8", "space_group": "P-1", "property": "relaxed structure and formation energy", "method": {"name": "r²SCAN+rVV10", "program": "dft"}, "notes": ["The values with spin–orbit coupling rest on a further run, with no atom moved and the spins started along c. All the others leave it out.", "The hull is built from a list of measured and predicted phases of these elements, in the same method. Most of those were relaxed by a learned potential and then loosely by DFT, which in a few left the potential's cell as it was.", "In our tests the cohesive energies of 22 transition metals missed by 0.4 eV per atom on average, and a compound carries its elements' errors in proportion.", "A label such as Cl1 counts that element's sites, in the structure's order.", "The formation energy is relative to bcc K, fcc Ag, hcp Os and Cl₂ molecules.", "Our list of phases has no other structure of this formula, so none was compared.", "Its gap is called direct or indirect in the zone of the magnetic cell, which is twice as large as the crystal's primitive cell and folds its bands.", "Its two gaps alone don't show whether spin–orbit coupling has inverted the bands.", "Without a U, the gap in r²SCAN+rVV10 of a compound with moments on an open d shell can be several times too narrow.", "The magnetic orders were compared without spin–orbit coupling, which is strong on Os, and can change which is lowest.", "r²SCAN+rVV10 can choose the wrong magnetic order, or give one to a crystal that really has none."], "structure": {"cell": {"a": 5.825, "b": 6.489, "c": 8.41, "alpha": 91.37, "beta": 91.78, "gamma": 112.3}, "sites": [["K", "1a", 0, 0, 0], ["Ag", "2i", 0.0351, 0.5186, 0.2227], ["Os", "1b", 0, 0, 0.5], ["Cl", "2i", 0.2144, 0.7649, 0.4874], ["Cl", "2i", 0.2563, 0.2317, 0.318], ["Cl", "2i", 0.2687, 0.2133, 0.702], ["Cl", "2i", 0.3017, 0.7023, 0.9831]], "relaxed_in": "r²SCAN+rVV10", "before_relaxation": {"source": "a calculated one from the Alexandria database", "space_group": "P-1", "cell": {"a": 6.335, "b": 6.858, "c": 8.631, "alpha": 92.62, "beta": 92.95, "gamma": 112.61}, "sites": [["K", "1a", 0, 0, 0], ["Ag", "2i", 0.0477, 0.5274, 0.2134], ["Os", "1b", 0, 0, 0.5], ["Cl", "2i", 0.1997, 0.7791, 0.4609], ["Cl", "2i", 0.2245, 0.2369, 0.3296], ["Cl", "2i", 0.2638, 0.188, 0.7028], ["Cl", "2i", 0.2727, 0.7097, 0.9779]]}}, "values": {"formation_energy_eV_per_atom": -0.923, "energy_above_hull_meV_per_atom": 66, "cohesive_energy_eV_per_atom": 3.12, "band_gap_eV": 0.11, "gap_is_direct": false, "least_direct_gap_eV": 0.21, "density_g_per_cm3": 4.12, "volume_Å3_per_atom": 24.48, "magnetic_order": "antiferromagnetic", "kind_of_order_is_decided_in_this_method": true, "net_moment_μB_per_formula_unit": 0.0, "formation_energy_with_spin_orbit_eV_per_atom": -0.923, "band_gap_with_spin_orbit_eV": 0.06, "dimensions_of_bonding": 3, "is_polar": false, "nearest_neighbours_Å": {"Os–Cl": 2.31, "Ag–Cl": 2.54, "K–Cl": 3.07}, "neighbours": {"K": "8 Cl (4 at 3.07, 2 at 3.08 and 2 at 3.78 Å) and 4 Ag at 3.75 Å [2 more Cl at 4.22 Å]", "Ag": "6 Cl at 2.54 to 3.14 Å", "Os": "6 Cl (4 at 2.31 and 2 at 2.32 Å) [OsCl₆ octahedron]", "Cl1": "1 Os at 2.31 Å and 2 Ag at 2.65 and 3.14 Å", "Cl2 and Cl3": "1 Os at 2.31 to 2.32 Å, 1 Ag at 2.76 to 2.99 Å and 1 K at 3.07 to 3.08 Å", "Cl4": "2 Ag at 2.54 and 2.61 Å (94° apart) and 2 K at 3.07 and 3.78 Å"}, "shortest_distances_of_other_pairs_Å": {"Ag–Ag": 3.75, "Ag–Os": 3.93}, "lowest_mixture_of_other_formulas": [{"formula": "KOsCl6", "space_group": "C2/c", "share_of_atoms": 0.667, "formation_energy_eV_per_atom": -1.147, "structure_is_from": "our own calculations"}, {"formula": "AgCl", "space_group": "Fm-3m", "share_of_atoms": 0.333, "formation_energy_eV_per_atom": -0.673, "structure_is_from": "the Materials Project"}], "energy_above_that_mixture_meV_per_atom": 66}, "notes_on_the_results": {"notes": ["DFT reaches this structure both by itself and after a learned potential has taken the relaxation's first steps. No distortion of lower symmetry was looked for, except any that an order of spins or orbitals brings, so the crystal may be unstable against one.", "Through its 6 Cl, Ag shares edges with 2 Ag and 2 Os. Through its 6 Cl, Os shares edges with 4 Ag. That count leaves out K.", "The crystal's strongest bonds, judged by their lengths, formed layers before its relaxation, and now form a three-dimensional network. A bond that joins them, K–Cl, has shortened from 4.25 to 3.78 Å."], "on_the_method": {"known_error": "On compounds with a large volume per atom in our tests, it missed measured formation enthalpies by 0.06 eV per atom and volumes by 1.7% on average. Its competing phases and elements may have used any of our builds. Put on one zero, their energies agreed within 0.13 meV per atom in nine of ten, but about one magnetic run in fifty ended in another state."}}, "run_times": {"relaxation_and_ground_state": ["The learned potential PET-MAD, first guess at the structure, which DFT may not use (12 atoms): 10 s on 4 vCPUs (Intel Xeon).", "r²SCAN+rVV10 single point, 23 runs: from 7 s (12 atoms, 75 k-points, light settings) to 26 s (24 atoms, 32 k-points, spin-polarised, light settings) on 16 vCPUs, summing to 5.9 min.", "r²SCAN+rVV10 relaxation, 7 runs (spin-polarised): from 18 s (12 atoms, 60 k-points, 2 steps) to 3.0 min (24 atoms, 72 k-points, 8 steps) on 16 vCPUs (Intel Xeon), summing to 10 min.", "r²SCAN+rVV10 single point with band energies, 4 runs (24 atoms, spin-polarised): from 28 s (24 k-points, bands at 13 k-points) to 2.1 min (168 k-points, bands at 62 k-points) on 16 vCPUs (Intel Xeon), summing to 6.0 min.", "r²SCAN+rVV10+SOC single point with band energies, 2 runs (24 atoms, 24 k-points): 40 s (bands at 13 k-points) and 62 s (with a search for the band edges over many further k-points) on 16 vCPUs.", "Together these used 6.4 vCPU-hours."]}}